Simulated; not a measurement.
{"formula": "Y4ZrRh5", "space_group": "P4/mmm", "property": "Bader charges", "method": {"name": "r²SCAN, with Bader's analysis of the density", "program": "our DFT code", "known_error": "In our tests on over 100 crystals, our DFT code's and VASP's mean charges of an element differed by 0.01 e in the median, and by about 0.3 e at most, in perchlorates, where our DFT code's match a calculation with all the electrons."}, "notes": ["Sites are numbered by element in the order of the structure's list, and are given only where an element's atoms differ by 0.05 e or more.", "A Bader charge is not an oxidation state: in a salt it's usually smaller, and in an alloy it also counts how the atoms share the space.", "Our own script averages the atoms' charges, and gives any maximum of the density on a bond between two like atoms of a non-metal or metalloid to those atoms.", "Electrons between the atoms, as in an electride, count as an atom's unless the density has a maximum there."], "values": {"mean_charges_e": {"Y": 1.61, "Zr": 1.65, "Rh": -1.62}, "charges_of_unlike_sites_e": {"Rh1": -1.62, "Rh2": -1.58, "Rh3": -1.65}, "mean_basin_volumes_Å3": {"Y": 14.5, "Zr": 13.5, "Rh": 24.7}}, "structure": {"cell": {"a": 3.367, "c": 17.219}, "sites": [["Y", "2g", 0, 0, 0.1975], ["Y", "2g", 0, 0, 0.399], ["Zr", "1a", 0, 0, 0], ["Rh", "1d", 0.5, 0.5, 0.5], ["Rh", "2h", 0.5, 0.5, 0.0876], ["Rh", "2h", 0.5, 0.5, 0.2965]], "relaxed_in": "r²SCAN", "starting_structure": "a calculated one from the Alexandria database"}, "ground_state": {"method": "r²SCAN", "program": "our DFT code", "energy_above_hull_meV_per_atom": 7, "magnetic_order": "none"}, "run_times": {"this_property": ["Our DFT code, r²SCAN single point with Bader charges (10 atoms, 484 k-points): 27 s on 4 vCPUs (AMD EPYC)."]}}